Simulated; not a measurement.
{"formula": "KLi2PbF8", "space_group": "P-1", "property": "orbital make-up of the electronic states", "method": {"name": "r²SCAN, with Löwdin's projections of the states", "program": "our DFT code", "known_error": "In our tests on 61 crystals, our DFT code and VASP agreed within 0.05 eV on a centre and 1 point on a share nine times in ten, but another choice of orbitals often changes a share by 10 to 60% of itself, and typically moves a centre by 0.1 eV, or by 0.3 for an early metal's d and 0.7 for a metal's p."}, "notes": ["Our DFT code projects the states on free atoms' orbitals, made orthogonal by Löwdin's method, and our own script averages over energy, so counts and shares are approximate.", "A shell's centre is the mean energy of the middle 80% of its filled states, over all its element's atoms, and its marks are the means around their 10% and 90% points. Its count includes its share of the bonds, so a formally empty shell has one too.", "What a shell has below the lowest energy that is counted, as in the 2s bands of N, O and F, is left out, so its count can be short.", "Energies are from the valence-band top, and states are counted down to −12 eV, or −17 for K 3p and Pb 6s. A shell may have gaps between its marks, so its centre is a mean and needn't be a level. Weight in a distant band can pull a mark far out, and the centre too.", "The shares of the highest filled and the lowest empty state are means over any states that are degenerate with them. Those within 0.3 eV can differ, since a flatter band nearby can outweigh that state.", "The rest of the states lies in shells that aren't named, such as most elements' outer s, or in no orbital, as between the atoms. Most metals' empty p shells aren't projected on, so their neighbours' counts and shares take in part of that weight.", "These states are calculated without spin–orbit coupling, which would split Pb 6p.", "The remaining notes are on the crystal's structure and ground state.", "Where the moments lie on non-metals, the gap in r²SCAN can be far narrower than a hybrid functional's.", "r²SCAN can choose the wrong magnetic order, or give one to a crystal that really has none."], "caution": "The crystal's structure or ground state is in some doubt; see the notes after the results.", "values": {"filled_shells": {"K 3p": {"electrons_per_atom": 6.0, "centre_eV": -9.32, "lower_mark_eV": -9.4, "upper_mark_eV": -9.3}, "Pb 6s": {"electrons_per_atom": 0.8, "centre_eV": -6.44, "lower_mark_eV": -6.5, "upper_mark_eV": -6.4}, "Pb 6p": {"electrons_per_atom": 0.7, "centre_eV": -3.28, "lower_mark_eV": -3.7, "upper_mark_eV": -2.2}, "F 2p": {"electrons_per_atom": 5.6, "centre_eV": -1.68, "lower_mark_eV": -3.4, "upper_mark_eV": -0.7}}, "shares_within_0.3_eV_of_the_valence_band_top_percent": {"F 2p": 99, "the rest": 1}, "shares_within_0.3_eV_of_the_conduction_band_bottom_percent": {"F 2p": 97, "the rest": 3}, "shares_of_the_highest_filled_state_percent": {"F 2p": 99, "the rest": 1}, "shares_of_the_lowest_empty_state_percent": {"F 2p": 95, "the rest": 5}, "other_spins_edge_below_the_valence_band_top_eV": 0.4, "other_spins_edge_above_the_conduction_band_bottom_eV": 1.25, "top_and_bottom_have_opposite_spins": false}, "structure": {"cell": {"a": 4.751, "b": 4.731, "c": 7.652, "alpha": 92.48, "beta": 91.02, "gamma": 92.49}, "sites": [["K", "1a", 0, 0, 0], ["Li", "2i", 0.476, 0.5088, 0.2979], ["Pb", "1b", 0, 0, 0.5], ["F", "2i", 0.2357, 0.1703, 0.3028], ["F", "2i", 0.2276, 0.2026, 0.7065], ["F", "2i", 0.2795, 0.6715, 0.5026], ["F", "2i", 0.3325, 0.5604, 0.0606]], "relaxed_in": "r²SCAN", "starting_structure": "a calculated one from the Alexandria database"}, "ground_state": {"method": "r²SCAN", "program": "our DFT code", "energy_above_hull_meV_per_atom": 52, "magnetic_order": "ferromagnetic", "kind_of_order_is_decided_in_this_method": false}, "notes_on_the_results": {"notes": ["The highest energy at which K 3p holds most of the states is −9.25 eV, and the next band begins 2.70 eV above that.", "The remaining notes are on the crystal's structure and ground state.", "The magnetic order is undecided, since the lowest states are too close to rank with confidence.", "The gap depends on the order: in r²SCAN and on the same k-points, another state, with opposed spins and no net moment, has a gap that is 0.05 eV wider."]}, "run_times": {"this_property": ["Our DFT code, r²SCAN single point with density of states (12 atoms, 144 k-points, 1,152-point k-mesh for the density of states, spin-polarised): 59 s on 16 vCPUs (Intel Xeon)."]}}